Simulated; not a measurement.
{"formula": "VFeZn", "space_group": "P3m1", "property": "plasma frequency and Fermi velocity", "method": {"name": "r²SCAN", "program": "The DFT code and BoltzTraP2 26.3.1", "known_error": "In our tests on 28 metals, its plasma frequencies missed the measured ones by 13% in the median and were mostly too high, most of all in the magnets Fe and FeSn, at 1.7 and 2.6 times the measured."}, "notes": ["BoltzTraP2 interpolated the bands from 612 irreducible k-points. The sums over the Fermi surface are at 300 K, without spin–orbit coupling. The plasma frequency is Drude's, unscreened. All electrons are taken to have one mean free path λ, which isn't calculated. Correlations that make electrons heavier are left out.", "These are the figures of the magnetic order that is given, and can change much with that order.", "The remaining notes are on the crystal's structure and ground state.", "r²SCAN puts the magnetic metals Cr, Fe and Co too low in energy beside many of their compounds, so one that has been made can seem unstable, most of all where that element is among its competing phases.", "r²SCAN can give a metal moments that are too large, or that the real one lacks, and can choose the wrong order."], "structure": {"cell": {"a": 4.188, "c": 2.509}, "sites": [["V", "1a", 0, 0, 0], ["Fe", "1b", "1/3", "2/3", 0.2702], ["Zn", "1c", "2/3", "1/3", 0.5793]], "relaxed_in": "r²SCAN", "starting_structure": "a calculated one from the Alexandria database"}, "values": {"plasma_frequency_eV": 3.97, "rms_fermi_velocity_1e5_m_per_s": 3.8, "resistivity_times_mean_free_path_1e-16_ohm_m2": 12.8, "lowest_plasma_frequency_eV": 3.62, "highest_plasma_frequency_eV": 4.58, "resistivity_times_mean_free_path_along_best_axis_1e-16_ohm_m2": 10.5, "resistivity_times_mean_free_path_along_worst_axis_1e-16_ohm_m2": 14.4, "spin_polarisation_of_current_percent": 49}, "ground_state": {"method": "r²SCAN", "program": "dft", "energy_above_hull_meV_per_atom": 94, "magnetic_order": "ferrimagnetic"}, "notes_on_the_results": {"notes": ["The plasma frequency is 3.62 eV in the ab plane and 4.58 along c, with a root mean square of 3.97.", "The resistivity times λ is 14.4 × 10⁻¹⁶ Ω m² in the ab plane and 10.5 along c, with a harmonic mean of 12.8.", "The mean plasma frequency is 3.42 eV for the majority spin and 2.01 eV for the minority spin, which add in squares. In these sums the two spins have 0.44 and 0.09 states per eV and atom, with root-mean-square velocities of 3.61 and 4.58 × 10⁵ m/s. With one relaxation time, the current's spin polarisation is 49%, in favour of the majority spin."]}, "run_times": {"this_property": ["r²SCAN single point with band energies (3 atoms, 6,318 k-points, bands at 202 k-points, spin-polarised): 71 s on 4 vCPUs (Intel Xeon).", "r²SCAN single point with band energies, 2 runs (3 atoms, 6,318 k-points, spin-polarised): 32 s (bands at 320 k-points) and 33 s (bands at 612 k-points) on 16 vCPUs (Intel Xeon).", "BoltzTraP2, band interpolation and Boltzmann transport, 2 runs (3 atoms): 7 s (5 bands, 202 irreducible k-points) and 9 s (6 bands, 612 irreducible k-points) on 4 vCPUs (AMD EPYC).", "Together these used 23 vCPU-minutes."]}}